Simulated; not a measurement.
{"formula": "Ba3ZnON2", "space_group": "P4/mmm", "property": "point defect", "of": {"defect": "C on O's site"}, "method": {"name": "HSE06 supercell at one k-point, with the atoms held where r²SCAN left them after a search in PBEsol, and corrected for its size", "program": "VASP 6.6.1, with our DFT code for the band gap and the permittivities, and pydefect 0.10.1 for the correction"}, "notes": ["Charges from 0 to −2 were calculated, in a supercell of 56 atoms whose images lie 11.6 Å apart. There, at one mean-value k-point, away from Γ, VASP relaxed nine defect structures with PBEsol, and then, with r²SCAN, the best at each charge that the defect held. A relaxation stops, often at its first step in the second functional, once it is predicted to gain under 4 meV more in the first or 8 meV in the second, and that gain is counted. One that runs out of steps may have up to 50 meV left. The size correction (after Kumagai and Oba) uses a static permittivity of 53 to 56 by axis.", "Each charge's spin was chosen at a k-point that splits degenerate levels, and in PBEsol unless another came close there, so a higher one may be the true one. Only the nearest neighbours are listed, so longer bonds may be left out."], "structure": {"cell": {"a": 4.107, "c": 9.167}, "sites": [["Ba", "1a", 0, 0, 0], ["Ba", "2h", 0.5, 0.5, 0.2818], ["Zn", "1b", 0, 0, 0.5], ["O", "1c", 0.5, 0.5, 0], ["N", "2g", 0, 0, 0.3011]], "relaxed_in": "r²SCAN", "starting_structure": "a calculated one from the Materials Project"}, "values": {"host_band_gap_eV": 1.29, "stable_charges": [0, -1], "further_charges_may_be_stable": true, "transition_levels": [{"charges": "0/-1", "above_valence_band_eV": 0.57, "below_conduction_band_eV": 0.72}]}, "ground_state": {"method": "r²SCAN", "program": "our DFT code", "energy_above_hull_meV_per_atom": 9, "magnetic_order": "none"}, "notes_on_the_results": {"notes": ["VASP then ran HSE06 on four of the defect's structures and on the perfect cell, with the atoms held. Those are the states that were stable in r²SCAN or might become so, and the hybrid hasn't tested any other charge. The valence-band top is the perfect cell's highest level, moved by r²SCAN's step from its k-point to the true top, and the gap of 1.3 eV is HSE06's by our DFT code.", "As the Fermi level rises through the gap, the defect's charge goes from 0 to −1. (0/−1) lies 0.57 eV above the valence-band top and 0.72 eV below the conduction-band bottom. No positive state was found to be stable in the gap.", "Counting from the valence-band top, the study from r²SCAN's energies, in the same gap, has (0/−1) at 0.59 eV.", "At a charge of −1, with one unpaired electron and 63% of the atoms' spin on one C, it has 6 Ba at 2.60 to 2.96 Å, where O had 6 Ba at 2.58 to 2.90 Å. At a charge of 0, with two unpaired electrons and 74% of the atoms' spin on one C, it has 6 Ba at 2.72 to 3.02 Å, where O had 6 Ba at 2.58 to 2.90 Å.", "No run was made at a positive charge, since the search stops where PBEsol shows no level of the defect's own for more holes, so such a state isn't ruled out.", "The remaining notes are on the crystal's structure and ground state.", "At its size, the gap in r²SCAN is typically 20 to 40% too narrow, by our tests, and can be under half the real one."], "on_the_method": {"known_error": "Only two deep acceptors' levels were checked, which were 0.06 and 0.13 eV deeper than measured."}}, "run_times": {"this_property": ["Our DFT code, r²SCAN single point (7 atoms, 64 k-points): 7 s on 4 vCPUs (Intel Xeon).", "Our DFT code, HSE06 single point with band energies (7 atoms, 147 k-points, bands at 2 k-points): 57 s on 16 vCPUs (Intel Xeon).", "Our DFT code, r²SCAN single point with band energies (7 atoms, 128 k-points, bands at 4 k-points): 9 s on 4 vCPUs (Intel Xeon).", "Our DFT code, r²SCAN DFPT Γ-point phonons, permittivity and Born charges with their ground state (7 atoms, 256 k-points, further k-points of its own for the field's response): 50 s on 16 vCPUs (AMD EPYC).", "Our DFT code, r²SCAN DFPT Γ-point phonons with their ground state (7 atoms, 968 k-points): 51 s on 16 vCPUs (AMD EPYC).", "pydefect, finite-size charge corrections, 15 runs: 2 to 4 s each on 4 vCPUs, summing to 38 s.", "Its runs, timed or not, include those on the perfect crystal, and the semilocal search for the defect's structures."]}}